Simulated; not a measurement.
{"material": "amorphous Al₄₈Zr₃₁La₂₁ oxide", "nominal_atomic_percent": {"Al": 18.08, "La": 7.91, "O": 62.34, "Zr": 11.68}, "how_its_cells_were_made": "The learned potential PET-MAD-S 1.6 cooled 6 melts of about 100 atoms (starting temperature 3600 to 4500 K) at 79 to 99 K/ps, with its pressure corrected to DFT's, to 45% of their starting temperature, and then to 300 K in a few ps. VASP, in r²SCAN+rVV10 without spin, then relaxed each glass's atoms and volume at 0 K. Springs kept the hot anions from pairing. So fast a quench leaves more disorder than a real glass has, and the composition may really crystallise or unmix.", "cell": "Number 1 of 6. One cell's values scatter about the glass's.", "atoms_in_the_cell": {"Al": 18, "La": 8, "O": 63, "Zr": 12}, "structure": {"method": "A learned potential's quench, last relaxed in r²SCAN+rVV10 by our DFT code.", "cubic_cell_side_angstrom": 10.883, "positions_angstrom": {"Al": [[10.45, 10.13, 6.96], [2.57, 9.67, 5.99], [7.86, 6.36, 6.56], [2.68, 6.67, 7.37], [7.19, 4.08, 4.87], [4.19, 3.19, 4.07], [0.52, 8.57, 3.85], [9.56, 0.82, 8.99], [10.75, 7.49, 6.63], [1.23, 2.58, 2.91], [5.37, 8.39, 6.52], [10.2, 5.33, 8.32], [10.54, 0.24, 4.23], [8.32, 1.15, 5.84], [9.13, 2.64, 3.09], [5.36, 0.31, 10.86], [1.87, 1.26, 7.91], [1.37, 6.07, 9.72]], "La": [[1.78, 0.67, 0.45], [4.69, 6.53, 10.02], [5.21, 0.71, 6.79], [0.88, 4.04, 5.87], [4.56, 10.82, 3.0], [8.4, 10.82, 1.42], [6.56, 3.57, 1.13], [9.73, 5.87, 3.29]], "O": [[2.5, 1.9, 9.46], [9.17, 9.94, 8.42], [2.87, 10.86, 7.21], [8.15, 1.25, 7.78], [4.72, 3.93, 2.55], [0.86, 6.07, 7.45], [9.56, 8.84, 5.99], [7.99, 7.45, 3.28], [1.99, 2.53, 6.78], [0.25, 7.09, 4.9], [4.56, 1.56, 4.54], [0.64, 0.93, 2.95], [4.34, 9.45, 5.45], [2.57, 5.96, 2.86], [9.87, 9.6, 3.5], [2.82, 2.11, 1.91], [0.3, 0.51, 8.21], [1.39, 9.13, 0.16], [9.32, 2.45, 9.59], [9.32, 6.7, 7.45], [5.41, 4.19, 4.97], [3.91, 10.62, 0.77], [5.78, 9.48, 7.85], [8.85, 8.55, 10.7], [8.85, 1.1, 3.83], [4.6, 6.99, 7.25], [6.18, 1.2, 1.32], [9.72, 3.99, 7.26], [7.0, 7.84, 6.04], [6.57, 9.51, 2.85], [8.25, 5.47, 5.12], [0.88, 3.5, 1.33], [4.29, 4.21, 0.08], [5.11, 7.04, 4.05], [9.23, 5.19, 1.1], [7.2, 10.67, 5.51], [3.01, 5.49, 5.9], [9.06, 2.35, 1.36], [2.37, 8.62, 3.38], [6.7, 10.07, 10.61], [1.0, 9.98, 5.12], [2.22, 5.94, 0.38], [10.11, 0.05, 10.61], [6.46, 3.51, 9.63], [8.82, 4.95, 9.46], [6.97, 7.24, 9.28], [6.83, 5.11, 7.28], [0.44, 8.77, 7.79], [6.71, 6.26, 0.9], [2.59, 7.18, 9.07], [4.32, 7.72, 1.29], [10.6, 3.41, 3.72], [5.09, 1.1, 9.35], [10.01, 0.63, 5.91], [10.66, 6.92, 9.91], [7.57, 2.74, 5.93], [5.03, 2.94, 7.39], [2.37, 7.94, 6.18], [0.3, 7.58, 2.31], [0.53, 4.52, 9.51], [7.77, 3.73, 3.26], [2.42, 3.49, 3.93], [3.68, 4.87, 8.48]], "Zr": [[6.09, 7.55, 2.41], [10.14, 3.71, 0.06], [4.33, 2.99, 9.3], [3.19, 6.97, 4.43], [7.36, 9.17, 9.01], [7.93, 3.32, 8.12], [8.43, 6.56, 10.63], [10.7, 8.98, 9.77], [8.08, 9.05, 4.63], [2.14, 7.7, 1.47], [2.94, 4.28, 1.62], [4.86, 4.88, 6.81]]}}, "density": {"method": "The volume that VASP's r²SCAN+rVV10 gave after the learned potential's quench.", "known_error": "It was 4% from the measured density (root mean square) in 45 oxide glasses and dense films.", "g_per_cm3": 4.77}, "thermal_conductivity": {"method": "Calculated by the harmonic theory of Allen and Feldman, in r²SCAN+rVV10 without spin, by our plane-wave PAW DFT code. That relaxed the cell's atoms again at its volume, to 0.003 eV/Å, and found its force constants by perturbation theory, at 500 eV and Γ. They were interpolated to 4×4×4 wavevectors, with the long-ranged forces of the Born charges. A mode's diffusivity sums its couplings to the others by the heat flux, and we gave that sum's delta function a Gaussian's standard deviation of 1.2 meV, which is four spacings of the lower half of the modes. The modes have Bose–Einstein statistics, and the structure is frozen at every temperature. Anharmonicity, the long free paths of sound waves, any electrons' heat and a film's interfaces are left out.", "known_error": "It usually reads low, and it failed its check on films. For about 55 bulk oxide glasses at room temperature, it gave a median 0.8 of the measured value, and 0.65 to 1.1 for eight in ten. About a quarter of those were measured as diffusivities, which we multiplied by our own heat capacities. For 19 oxide and nitride films the median was 0.8 too, but that range was 0.5 to 1.6, and it predicted the changes between one laboratory's films no better than assuming none. In–Zn and In–Ga–Zn oxides read 0.45 to 0.75, and no oxide of Hf or Zr could be checked. Other temperatures are nearly unchecked, and the cold values can be much lower still, as Si₃N₄'s was at 100 K.", "at_300_k_w_per_m_k": 0.94, "along_x_y_and_z_at_300_k_w_per_m_k": [0.962, 0.908, 0.951], "by_temperature_w_per_m_k": {"100 K": 0.427, "150 K": 0.616, "200 K": 0.759, "250 K": 0.864, "300 K": 0.94, "400 K": 1.04, "500 K": 1.09, "600 K": 1.12}}, "dielectric_response": {"method": "Perturbation theory in r²SCAN+rVV10 by our DFT code, on a shifted 2×2×2 mesh, with the ions' part from the harmonic modes at Γ. One soft mode can dominate that part in a cell.", "known_error": "These weren't themselves checked against measurements. In 356 oxide cells both constants were a median 2% above those of a method in VASP, whose static constant erred by about 25% against measured oxides. That one was 1.6 to 1.8 times too high for five of nine films with much La or Zr, and only 0.4 to 0.6 of the four highest measured constants, those of Nb₂O₅, SrTa₂O₆, LaLuO₃ and a bismuth borate.", "electronic_dielectric_constant": 3.75, "static_dielectric_constant": 16.4, "mean_born_charges_e": {"Al": 2.86, "La": 4.11, "O": -2.25, "Zr": 4.8}}, "run_times": ["r²SCAN+rVV10 relaxation, perturbation theory with a field and Allen–Feldman sums in our DFT code (101 atoms): 508 s on 16 vCPUs (AMD EPYC)."]}